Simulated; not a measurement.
{"formula": "AgPF6", "space_group": "Fm-3m", "property": "Seebeck coefficient against doping and temperature", "of": {"carriers": "holes"}, "method": {"name": "Boltzmann equation at a constant relaxation time, on r²SCAN's bands with spin–orbit coupling", "program": "The DFT code and BoltzTraP2 26.3.1", "known_error": "In our only tests with gaps over 1 eV in r²SCAN, on three oxides and TiCoSb, whose gaps reach 2.2 eV, it fell short of all 14 measured coefficients, typically by a third."}, "notes": ["BoltzTraP2 interpolated the bands from 32 k-points that symmetry leaves distinct, and misses further points near the edges by about 1 meV.", "Each mass is that of one parabolic band with as many holes and the same conductivity or Seebeck coefficient.", "While one sign of carrier conducts, the coefficient depends on how the relaxation time changes with energy, and not on its length. The second set of values has scattering in proportion to the density of states, which in doped crystals missed measurements by more, nearly always falling short, and sometimes had the wrong sign.", "Doping only moves the Fermi level in the static crystal's bands, which is crude at 10²¹ per cm³. Phonon drag and polarons are left out, and whether the crystal can be so doped or so heated isn't calculated.", "The remaining notes are on the crystal's structure and ground state.", "r²SCAN puts Cu's and Ag's filled d levels too high, so such a compound's gap is typically 1 to 2 eV too narrow, and can close."], "caution": "Some of these results are doubtful; see the notes after them.", "values": {"net_doping_per_cm3": [1e+18, 1e+19, 1e+20, 1e+21], "seebeck_coefficient_microvolt_per_K": {"300 K": [837, 638, 440, 239], "600 K": [871, 673, 474, 274], "900 K": [884, 686, 487, 287]}, "seebeck_coefficient_with_scattering_by_density_of_states_microvolt_per_K": {"300 K": [828, 629, 431, 233], "600 K": [880, 682, 483, 285], "900 K": [896, 698, 500, 300]}, "conductivity_over_relaxation_time_1e18_per_ohm_m_s": {"300 K": [0.0024, 0.024, 0.24, 2.3], "600 K": [0.0015, 0.015, 0.15, 1.4], "900 K": [0.0011, 0.011, 0.11, 1.0]}, "fermi_level_below_the_valence_band_top_eV": {"300 K": [-0.21, -0.15, -0.09, -0.03], "600 K": [-0.46, -0.34, -0.22, -0.1], "900 K": [-0.72, -0.54, -0.36, -0.18]}, "conductivity_mass_in_electron_masses": {"300 K": [12, 12, 12, 12], "600 K": [19, 19, 19, 20], "900 K": [26, 26, 26, 27]}, "seebeck_mass_in_electron_masses": {"300 K": [14, 14, 14, 13], "600 K": [9.3, 9.3, 9.3, 8.9], "900 K": [6.9, 6.9, 6.8, 6.6]}, "highest_power_factor_over_relaxation_time_1e10_W_per_m_K2_s": {"300 K": 13, "600 K": 11, "900 K": 8.5}, "doping_at_that_power_factor_per_cm3": {"300 K": 1e+21, "600 K": 1e+21, "900 K": 1e+21}, "seebeck_coefficient_at_that_power_factor_microvolt_per_K": {"300 K": 239, "600 K": 274, "900 K": 287}, "gap_of_these_bands_eV": 3.8}, "structure": {"cell": {"a": 8.142}, "sites": [["Ag", "4a", 0, 0, 0], ["P", "4b", 0.5, 0.5, 0.5], ["F", "24e", 0.3014, 0, 0]], "relaxed_in": "r²SCAN", "starting_structure": "a calculated one from the Materials Project"}, "ground_state": {"method": "r²SCAN", "program": "dft", "energy_above_hull_meV_per_atom": 34, "magnetic_order": "none"}, "notes_on_the_results": {"notes": ["The holes are so heavy that they may hop rather than move in bands, which the calculation assumes.", "The bands have a gap of 3.80 eV, against a gap of 3.90 eV without spin–orbit coupling.", "Within 0.3 eV of their top, the valence bands have maxima at X (one valley) and at Γ (one valley, 0.01 eV lower). Valleys with a barrier of under 15 meV between them count as one.", "The highest power factor is sought among the dopings of 10¹⁷ to 10²¹ per cm³ that give the coefficient the carriers' own sign, and leave the Fermi level within 0.5 eV of the gap. At 300, 600 and 900 K it is still rising at one of those limits.", "The remaining notes are on the crystal's structure and ground state.", "The crystal lies 34 meV per atom above another structure of this formula, one from Alexandria in space group R-3."]}, "run_times": {"this_property": ["r²SCAN+SOC single point with band energies, 2 runs (8 atoms, 4×4×4 k-mesh): 5 s (bands at 2 k-points) and 9 s (bands at 20 k-points) on 4 vCPUs (AMD EPYC).", "r²SCAN+SOC single point with band energies (8 atoms, 4×4×4 k-mesh, bands at 42 k-points): 6 s on 16 vCPUs (AMD EPYC).", "BoltzTraP2, band interpolation and Boltzmann transport (8 atoms, 6 bands, 32 irreducible k-points): 6 s on 4 vCPUs (AMD EPYC).", "BoltzTraP2, band interpolation and search for valleys (8 atoms, 6 bands, 32 irreducible k-points): 4 s on 4 vCPUs (AMD EPYC).", "Together these used 3.2 vCPU-minutes."]}}